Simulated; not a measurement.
{"material": "CoSn₂ with Ni on 1 of 8 Co sites and Zn on 3 of 16 Sn sites", "family": "alloyed compounds of solder joints and wire bonds", "design": {"compound": "CoSn2", "pad_additive": "Ni", "pad_percent": 10, "solder_additive": "Zn", "solder_percent": 20}, "method": "r²SCAN with PAW at 550 eV and 0.25 eV of Methfessel–Paxton smearing, on a k-mesh that stands for a block about 54 Å wide (80 Å for cells of up to eight atoms). The cell and atoms are relaxed within their starting symmetry, from a measured structure or a listed one that a learned potential may have relaxed. Additives sit where the learned potential PET-MAD, by relaxing candidates, finds them lowest. The elements and rivals were relaxed beforehand in the same way. Where a crystal has no moments and its bands overlap by under 0.4 eV, its gap is given too, in r²SCAN and HSE06, without spin–orbit coupling.", "check_against_measurements": {"summary": "For plain compounds the change of volume passed its check against diffraction, where differences between two missed by 1.6 percentage points (root mean square, 106 crystals), or 2.1 for those of Fe and Co (19). So did an additive's effect on it in alloys without Fe or Co, missing by 0.8 in 10 series. The heat was compared with calorimetry on 52 crystals, and on 11 additions, whose effects it missed by 3.7 kJ for each mole of atoms, against a bar of 2.5, and the energy above rivals is unchecked.", "properties": {"change of volume": {"bar": "missed, with an error in an additive's effect of 1.01 percentage points in alloys with Fe or Co, the only ones that missed, against a bar of 1 and 1.7 for predicting no change", "least_change_taken_as_resolved": "2.2 percentage points"}, "heat of reaction": {"bar": "missed, with an error in a change of 11 kJ for each mole of atoms, against a bar of 8 and 27 for predicting no change", "least_change_taken_as_resolved": "11.1 kJ/mol of atoms"}}}, "no_result": "The electrons did not reach self-consistency.", "run_times": ["search of arrangements with the learned potential PET-MAD (24 atoms): 41 s on 16 vCPUs (AMD EPYC).", "r²SCAN relaxation of the cell (24 atoms): 5,607 s on 16 vCPUs (Intel Xeon).", "a step, with no result: 13,251 s on 60 vCPUs (Intel Xeon)."]}